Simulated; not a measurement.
{"formula": "Rh2Ga3", "space_group": "I4/mmm", "property": "orbital make-up of the electronic states", "method": {"name": "r²SCAN, with Löwdin's projections of the states", "program": "our DFT code", "known_error": "In our tests on 61 crystals, our DFT code and VASP agreed within 0.05 eV on a centre and 1 point on a share nine times in ten, but another choice of orbitals often changes a share by 10 to 60% of itself, and typically moves a centre by 0.1 eV, or by 0.3 for an early metal's d and 0.7 for a metal's p."}, "notes": ["Our DFT code projects the states on free atoms' orbitals, made orthogonal by Löwdin's method, and our own script averages over energy, so counts and shares are approximate.", "A shell's centre is the mean energy of the middle 80% of its filled states, over all its element's atoms, and its marks are the means around their 10% and 90% points. Its count includes its share of the bonds, so a formally empty shell has one too.", "Energies are from the Fermi level, and states are counted down to −12 eV, or −17 for Ga 4s and Ga 4p. A shell may have gaps between its marks, so its centre is a mean and needn't be a level. Weight in a distant band can pull a mark far out, and the centre too.", "Densities of states are of both spins, and are converged to about 5%, except beside narrow peaks and in dips. Those at the Fermi level are averaged over about 0.1 eV, so beside a steep edge they take in its tail.", "The rest of the states lies in shells that aren't named, such as most elements' outer s, or in no orbital, as between the atoms. Most metals' empty p shells aren't projected on, so their neighbours' counts and shares take in part of that weight."], "values": {"filled_shells": {"Rh 4d": {"electrons_per_atom": 8.4, "centre_eV": -2.94, "lower_mark_eV": -5.3, "upper_mark_eV": -1.2}, "Ga 4s": {"electrons_per_atom": 1.0, "centre_eV": -7.37, "lower_mark_eV": -10.7, "upper_mark_eV": -2.2}, "Ga 4p": {"electrons_per_atom": 2.0, "centre_eV": -4.7, "lower_mark_eV": -9.3, "upper_mark_eV": -1.4}}, "states_at_the_fermi_level_per_eV_per_atom": 0.59, "mean_states_per_eV_per_atom_in_ranges_from_the_fermi_level": {"−1.5 to 0 eV": 0.36, "−0.3 to 0 eV": 0.58, "0 to 0.3 eV": 0.45, "0 to 1.5 eV": 0.33}, "shares_at_the_fermi_level_percent": {"Rh 4d": 65, "Ga 4p": 24, "Ga 4s": 7, "the rest": 4}, "states_at_the_fermi_level_per_eV_per_atom_of_its_element": {"Rh 4d": 0.96, "Ga 4s": 0.065, "Ga 4p": 0.24}}, "structure": {"cell": {"a": 3.157, "c": 14.064}, "sites": [["Rh", "4e", 0, 0, 0.3954], ["Ga", "2a", 0, 0, 0], ["Ga", "4e", 0, 0, 0.1966]], "relaxed_in": "r²SCAN", "starting_structure": "a calculated one from the Alexandria database"}, "ground_state": {"method": "r²SCAN", "program": "our DFT code", "energy_above_hull_meV_per_atom": 103, "magnetic_order": "none"}, "notes_on_the_results": {"notes": ["Within 1.5 eV of the Fermi level the density of states, per eV and atom and averaged over about 0.1 eV, is highest (0.60) at −0.05 eV. It stays above half of that from −0.42 to +0.68 eV. Within 1.5 eV of the Fermi level it is lowest (0.23) at −0.50 eV."]}, "run_times": {"this_property": ["Our DFT code, r²SCAN single point with density of states (5 atoms, 12×12×12 k-mesh, 21×21×21 k-mesh for the density of states): 16 s on 16 vCPUs (AMD EPYC)."]}}